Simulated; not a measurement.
{"formula": "LuBiO4", "space_group": "C2/c", "property": "Seebeck coefficient against doping and temperature", "of": {"carriers": "electrons"}, "method": {"name": "Boltzmann equation at a constant relaxation time, on r²SCAN's bands with spin–orbit coupling", "program": "The DFT code and BoltzTraP2 26.3.1", "known_error": "In our tests on 18 doped crystals with gaps under 1 eV in r²SCAN, it missed 76 measured coefficients by 24 μV/K in the median, and nine in ten by under 100."}, "notes": ["BoltzTraP2 interpolated the bands from 173 k-points that symmetry leaves distinct, and misses further points near the edges by about 2 meV.", "Each mass is that of one parabolic band with as many electrons and the same conductivity or Seebeck coefficient. Those are of the electrons alone, and count the undoped crystal's own among them.", "The values without an axis are for grains of all orientations side by side. In so low a symmetry the axes are the conductivity's principal ones, which are found anew at each doping and temperature.", "While one sign of carrier conducts, the coefficient depends on how the relaxation time changes with energy, and not on its length. The second set of values has scattering in proportion to the density of states, which in doped crystals missed measurements by more, nearly always falling short, and sometimes had the wrong sign.", "The highest power factor is sought among the dopings of 10¹⁷ to 10²¹ per cm³ that give the coefficient the carriers' own sign, and leave the Fermi level within 0.5 eV of the gap.", "Doping only moves the Fermi level in the static crystal's bands, which is crude at 10²¹ per cm³. Phonon drag and polarons are left out, and whether the crystal can be so doped or so heated isn't calculated."], "caution": "Some of these results are doubtful; see the notes after them.", "structure": {"cell": {"a": 7.169, "b": 10.979, "c": 5.201, "beta": 131.8}, "sites": [["Lu", "4e", 0, 0.134, 0.25], ["Bi", "4e", 0, 0.6065, 0.25], ["O", "8f", 0.1824, 0.2807, 0.672], ["O", "8f", 0.248, 0.0279, 0.761]], "relaxed_in": "r²SCAN", "starting_structure": "a calculated one from the Open Quantum Materials Database"}, "values": {"net_doping_per_cm3": [1e+18, 1e+19, 1e+20, 1e+21], "seebeck_coefficient_microvolt_per_K": {"300 K": [-343, -160, -47, null], "600 K": [-436, -244, -92, null], "900 K": [-474, -299, -130, null]}, "seebeck_coefficient_with_scattering_by_density_of_states_microvolt_per_K": {"300 K": [-289, -115, -20, null], "600 K": [-378, -188, -45, null], "900 K": [-420, -237, -72, null]}, "seebeck_coefficient_by_axis_microvolt_per_K": {"best conducting": {"300 K": [-344, -161, -49, null], "600 K": [-438, -246, -94, null], "900 K": [-475, -302, -134, null]}, "second": {"300 K": [-342, -159, -45, null], "600 K": [-434, -242, -88, null], "900 K": [-472, -295, -125, null]}, "third": {"300 K": [-343, -160, -47, null], "600 K": [-437, -245, -92, null], "900 K": [-475, -300, -131, null]}}, "conductivity_over_relaxation_time_1e18_per_ohm_m_s": {"300 K": [0.087, 0.84, 6.9, null], "600 K": [0.079, 0.77, 6.6, null], "900 K": [0.082, 0.71, 6.2, null]}, "conductivity_over_relaxation_time_by_axis_1e18_per_ohm_m_s": {"best conducting": {"300 K": [0.1, 0.98, 8.2, null], "600 K": [0.093, 0.92, 8.0, null], "900 K": [0.098, 0.85, 7.6, null]}, "second": {"300 K": [0.083, 0.8, 6.3, null], "600 K": [0.075, 0.73, 6.0, null], "900 K": [0.076, 0.66, 5.6, null]}, "third": {"300 K": [0.075, 0.73, 6.0, null], "600 K": [0.069, 0.67, 5.8, null], "900 K": [0.072, 0.62, 5.4, null]}}, "undoped_seebeck_coefficient_microvolt_per_K": {"600 K": -735, "900 K": -500}, "undoped_seebeck_coefficient_with_scattering_by_density_of_states_microvolt_per_K": {"600 K": -794, "900 K": -510}, "undoped_seebeck_coefficient_by_axis_microvolt_per_K": {"best conducting": {"600 K": -694, "900 K": -488}, "second": {"600 K": -796, "900 K": -513}, "third": {"600 K": -728, "900 K": -503}}, "undoped_conductivity_over_relaxation_time_1e18_per_ohm_m_s": {"600 K": 0.00065, "900 K": 0.03}, "undoped_conductivity_over_relaxation_time_by_axis_1e18_per_ohm_m_s": {"best conducting": {"600 K": 0.00079, "900 K": 0.036}, "second": {"600 K": 0.0006, "900 K": 0.027}, "third": {"600 K": 0.00057, "900 K": 0.026}}, "undoped_carriers_of_each_sign_per_cm3": {"600 K": 7800000000000000.0, "900 K": 3.9e+17}, "fermi_level_above_the_conduction_band_bottom_eV": {"300 K": [-0.04, 0.04, 0.22, null], "600 K": [-0.13, 0.0, 0.21, null], "900 K": [-0.24, -0.07, 0.18, null]}, "conductivity_mass_in_electron_masses": {"300 K": [0.33, 0.34, 0.41, null], "600 K": [0.36, 0.36, 0.43, null], "900 K": [0.39, 0.4, 0.45, null]}, "seebeck_mass_in_electron_masses": {"300 K": [0.31, 0.31, 0.34, null], "600 K": [0.32, 0.32, 0.35, null], "900 K": [0.34, 0.34, 0.36, null]}, "highest_power_factor_over_relaxation_time_1e10_W_per_m_K2_s": {"300 K": 2.2, "600 K": 6.0, "900 K": 11}, "doping_at_that_power_factor_per_cm3": {"300 K": 1e+19, "600 K": 4e+19, "900 K": 9e+19}, "seebeck_coefficient_at_that_power_factor_microvolt_per_K": {"300 K": -135, "600 K": -138, "900 K": -140}, "gap_of_these_bands_eV": 0.99}, "ground_state": {"method": "r²SCAN", "program": "dft", "energy_above_hull_meV_per_atom": 0, "magnetic_order": "none"}, "notes_on_the_results": {"notes": ["The undoped crystal's own electrons and holes change the coefficient by 10 μV/K or more up to 10¹⁸ per cm³ at 900 K, and the second set's often at heavier doping and lower temperature too. Those values hang on the gap, and on giving electrons and holes the same relaxation time. r²SCAN usually makes a gap too narrow. HSE06 gives these bands a gap of 2.07 eV.", "The bands have a gap of 0.99 eV, against a gap of 0.99 eV without spin–orbit coupling.", "Within 0.3 eV of their bottom, the conduction bands have minima at Γ (one valley).", "The undoped values hang on the gap, and the coefficient above all on the assumption that electrons and holes have the same relaxation time. At 600 K they hold only for a perfect crystal, since a real one's defects can outnumber so few carriers. At 600 K the coefficient can be tens of μV/K off, since the sums count no state over 18 kT from the Fermi level. At 300 K the gap is too wide for the sums to give them.", "A null Seebeck coefficient at one doping is where the Fermi level would lie over 0.5 eV beyond the gap, which wasn't calculated.", "The remaining notes are on the crystal's structure and ground state.", "At its size, the gap in r²SCAN is typically 20 to 40% too narrow, by our tests, and can be under half the real one."]}, "run_times": {"this_property": ["r²SCAN+SOC single point with band energies, 3 runs (12 atoms, 128 k-points): from 23 s (bands at 34 k-points) to 42 s (bands at 75 k-points) on 16 vCPUs, summing to 94 s.", "BoltzTraP2, band interpolation and Boltzmann transport (12 atoms, 16 bands, 173 irreducible k-points): 12 s on 4 vCPUs (Intel Xeon).", "BoltzTraP2, band interpolation and search for valleys (12 atoms, 16 bands, 173 irreducible k-points): 5 s on 4 vCPUs (Intel Xeon).", "Together these used 26 vCPU-minutes."]}}